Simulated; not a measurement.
{"film": "amorphous SiO₂ with one OH group to six Si", "gas": "CH₃OH", "bond": "Si–O", "reaction": "Si–O + CH₃OH → Si–OCH₃ + H–O", "method": "Plane-wave PAW DFT in VASP 6.6.1, at Γ, in fixed periodic cells with one molecule and no spin. The learned potential PET-MAD, with D3(BJ), proposed paths from each bond's roomiest sides, chose the bonds that DFT repeats, and chose the optimiser's steps. r²SCAN+rVV10 converged every minimum and saddle on its own forces at 400 eV, and relaxed down both sides of each saddle. Vibrations, and the energies that an outcome or a doubt quotes, are also at those settings. The other energies are single points at those structures, at 600 eV and with harder PAW datasets for most non-metals, in r²SCAN+rVV10, r²SCAN, rev-vdW-DF2 and PBE0-D3(BJ), of which the last three may prefer other structures. The top and the products were also tried as a triplet and with opposed spins, in r²SCAN+rVV10.", "cells": "The film is modelled by 5 periodic cells, with no surface, which were chosen from 12 for a low energy and a wide gap. Each was built from chosen groups, with no dangling bond, by Wooten, Winer and Weaire's bond switching on our own rough springs, at a chosen 2.15 g/cm³, so its chemistry is assumed, and a deposited film has more defects. The learned potential PET-MAD-S 1.6 then relaxed each, with or without a brief anneal, and kept whichever of 60 or more local disturbances lowered it, and r²SCAN+rVV10 relaxed it to zero stress. This record uses 3 of them, with their atoms relaxed again in VASP.", "atoms_in_a_cell": {"Si": 36, "O": 75, "H": 6}, "check_against_measurements": "These reactions missed our check against the literature, which is thin, and covers only H₂O and H₂ at Si–O, Ge–O, Si–Si and Si–N. With zero-point energies, r²SCAN+rVV10's lowest energies of reaction were 0.5 to 1.6 eV under four measured enthalpies, in silica, a sodium silicate and amorphous silicon, with one sign right. That mean error of 1.1 eV, or 530% of their size, misses both our first mark of 35% and the looser 0.3 eV that replaced it. Looking afterwards, we found each measured value between our lowest and typical ones, so these quickly made cells' most strained bonds are probably weaker than those that such measurements see. Only two of three measured orders were right, as H₂ came out harder to free from silicon than from its nitride. Two barriers met their mark of 25% on average, which says little: H₂'s release from silicon was 36% too high, and SiO₂'s typical barrier for H₂O matched a value that a model only extrapolates from the growth of cracks.", "known_errors": "In 14 such reactions of small molecules, all four functionals put the top too low against CCSD(T), by 0.16 to 0.23 eV on average (12 to 18%). So their agreement doesn't bound the error, and a rate may be 10³ to 10⁴ times too high at 25 °C, though tunnelling would raise the true one. Their energies of reaction were 0.03 to 0.05 eV off (4 to 8%). At 26 bonds in films, none of them a sulphide or selenide, our second DFT code agreed in r²SCAN+rVV10 to about 0.01 eV (1 to 2%). So did a 2×2×2 mesh, but for In₂O₃ and silicon's Si–Si, where it was 0.05 to 0.08 eV higher (3 to 13%). The search can miss the molecule's lowest pose near a bond, which leaves a barrier too low. The rest is by the learned potential. In a cell twice as wide, tops moved by 0.05 eV on average (3%) and products by 0.08 eV (13%), mostly down. The choice of random bonds leaves a typical value unsure by about 0.2 eV (11% of a top, and 27% of an energy of reaction), and a lowest value depends on these cells' few most strained bonds. In eight cases of silicon's compounds with no metal, a search with twice the effort moved no lowest or median top or energy of reaction by over 0.07 eV (7% of their mean size).", "definitions": "The molecule H–Y splits across one of the film's bonds M–X, to give M–Y and X–H. Here M is Si, X is O, and Y is the molecule's O. Energies over the free gas include the strain of making room in a cell of fixed volume, which a surface would spare, and which can outweigh the bonds' own energies in a dense film or for a large molecule. The molecule reacts alone, inside the film. A second molecule, a surface, a charge or a radical can lower the barrier greatly. Other reactions, as where H goes to an atom that isn't bonded to M, weren't searched, and may be easier or end lower. These products too may lie lower once they have moved further apart. The top is the path's highest saddle, and the barrier counts from the lowest minimum found before it, which is usually the intact molecule near the bond or bound to M. Its way through the film to that minimum isn't included, and may be the slower step. The potential also proposed other forms of the molecule and of the products near the path's two ends, and the ways between those and the path weren't followed. The energy of reaction is that of the products' lowest form found. Where the film relaxed lower once the gas was taken away, energies count from that. Rates are for one bond, by harmonic transition-state theory, with no tunnelling or back reaction. Only the molecule, M, X and X's own H vibrate, none more softly than 60 cm⁻¹. A prefactor goes with the barrier as given, and so holds the zero-point term. The rate at 1 bar is the rate once there times the chance that a molecule is there, in equilibrium with an ideal gas, and free energies have each gas at 1 bar. The film needn't last at these temperatures.", "search": "The cells have 414 such bonds. The potential searched 24 at random, and 24 more whose tops or products were their cell's lowest in a quicker look at the rest. At the random ones it found a saddle at 24. Those counts aren't DFT's. At each bond with a barrier the potential then tried eight more poses of the intact molecule, and any in which the film had moved far or settled was passed over. DFT relaxed the lowest if it looked likely to add at least 0.08 eV and a tenth to the barrier, beyond any lasting change of the film at the path's start. ", "summary_eV": {"the lowest top over the free gas": {"r²SCAN+rVV10": 0.1, "r²SCAN": 0.45, "rev-vdW-DF2": 0.21, "PBE0-D3(BJ)": 0.17}, "the barrier at the bond with the lowest top": {"r²SCAN+rVV10": 0.76, "r²SCAN": 0.74, "rev-vdW-DF2": 0.73, "PBE0-D3(BJ)": 0.74}, "the lowest energy of reaction": {"r²SCAN+rVV10": -0.73, "r²SCAN": -0.35, "rev-vdW-DF2": -0.71, "PBE0-D3(BJ)": -0.62}, "a typical top over the free gas": {"r²SCAN+rVV10": 1.51, "r²SCAN": 1.92, "rev-vdW-DF2": 1.58, "PBE0-D3(BJ)": 1.65, "note": "It's over 3 bonds. A doubt at one of them: With the gas taken from the path's start, the film relaxes to a form 0.18 eV over its first, so energies over the bare film may be too high by as much, and the barrier off by as much. A doubt at one of them: The path's stretches weren't all joined by saddles' own descents, so it may have a further hump."}, "a typical barrier": {"r²SCAN+rVV10": 2.04, "r²SCAN": 2.08, "rev-vdW-DF2": 1.99, "PBE0-D3(BJ)": 2.1, "note": "It's over 3 bonds. A doubt at one of them: With the gas taken from the path's start, the film relaxes to a form 0.18 eV over its first, so energies over the bare film may be too high by as much, and the barrier off by as much. A doubt at one of them: The path's stretches weren't all joined by saddles' own descents, so it may have a further hump."}, "a typical energy of reaction": {"r²SCAN+rVV10": 0.61, "r²SCAN": 1.03, "rev-vdW-DF2": 0.67, "PBE0-D3(BJ)": 0.75, "note": "It's over 3 bonds. A doubt at one of them: With the gas taken from the path's start, the film relaxes to a form 0.18 eV over its first, so energies over the bare film may be too high by as much, and the barrier off by as much."}}, "methods_agree_on": {"the sign of the lowest energy of reaction": true, "the sign of a typical energy of reaction": true, "the order of the bonds' tops": true, "the order of their energies of reaction": true}, "bonds": [{"cell": 1, "atoms_M_and_X": [12, 45], "chosen_for": "a low top", "outcome": "The path has one saddle. The barrier counts from another minimum of the molecule's, which lies 0.24 eV under the path's start.", "over_the_free_gas_and_the_bare_film_eV": {"before the top": {"r²SCAN+rVV10": -0.65, "r²SCAN": -0.29, "rev-vdW-DF2": -0.51, "PBE0-D3(BJ)": -0.57}, "top": {"r²SCAN+rVV10": 0.1, "r²SCAN": 0.45, "rev-vdW-DF2": 0.21, "PBE0-D3(BJ)": 0.17}, "products": {"r²SCAN+rVV10": -0.41, "r²SCAN": -0.08, "rev-vdW-DF2": -0.19, "PBE0-D3(BJ)": -0.38}}, "barrier_eV": {"r²SCAN+rVV10": 0.76, "r²SCAN": 0.74, "rev-vdW-DF2": 0.73, "PBE0-D3(BJ)": 0.74}, "r²SCAN+rVV10": {"zero-point_energies_to_add_eV": {"before the top": 0.09, "top": -0.04, "products": 0.06}, "top's_imaginary_wavenumber_with_the_rest_of_the_film_held_per_cm": 640, "bare_film": {"M's_neighbours_Å": "O 1.61, O 1.63, O 1.63, O 1.63", "X's_neighbours_Å": "Si 1.63, Si 1.63", "angles_at_X_from_M_degrees": [138], "distances_Å": {"M–X": 1.63}, "Bader_charges": {"M": 3.26, "X": -1.63}, "gap_at_Γ_eV": {"r²SCAN+rVV10": 6.21, "PBE0-D3(BJ)": 8.26}}, "before the top": {"distances_Å": {"M–X": 1.64, "M–Y": 5.03, "Y–H": 0.97, "X–H": 5.59}, "Bader_charges": {"M": 3.26, "X": -1.63, "Y": -1.19, "H": 0.62}, "Y's_neighbours_Å": "H 0.97, C 1.43", "gap_at_Γ_eV": {"r²SCAN+rVV10": 5.25, "PBE0-D3(BJ)": 7.29}}, "top": {"distances_Å": {"M–X": 2.05, "M–Y": 1.74, "Y–H": 1.13, "X–H": 1.29}, "Bader_charges": {"M": 3.26, "X": -1.55, "Y": -1.34, "H": 0.66}, "gap_at_Γ_eV": {"r²SCAN+rVV10": 5.95, "PBE0-D3(BJ)": 8.0}}, "products": {"distances_Å": {"M–X": 2.61, "M–Y": 1.64, "Y–H": 1.63, "X–H": 0.99}, "Bader_charges": {"M": 3.26, "X": -1.52, "Y": -1.38, "H": 0.69}, "Y's_neighbours_Å": "C 1.44, Si 1.64", "gap_at_Γ_eV": {"r²SCAN+rVV10": 5.69, "PBE0-D3(BJ)": 7.72}}, "atoms_about_M_at_the_top_Å": "Si(M) 0.00 0.00 0.00; O 1.48 0.65 0.01; O -1.30 0.97 -0.23; O 0.01 -0.74 -1.46; O(Y) -0.07 -1.52 0.85; H(H) -0.02 -0.93 1.81; O(X) -0.14 0.34 2.01; H -1.52 1.64 0.43; C 0.78 -2.63 0.47; H -2.82 0.01 -0.27; H 1.80 -2.28 0.29; H 0.36 -3.09 -0.43; Si 0.01 1.01 3.46; H 0.75 -3.34 1.30; O 1.26 2.04 3.54; O -1.27 1.98 3.76; O 0.12 -0.17 4.57", "rates": {"25 °C": {"log10_prefactor_per_s": 14.8, "log10_rate_once_there_per_s": 2.0, "log10_rate_at_1_bar_per_s": 2.0, "its_range_over_the_methods": [-3.0, 2.0], "free_energy_of_reaction_eV": 0.17}, "400 °C": {"log10_prefactor_per_s": 13.8, "log10_rate_once_there_per_s": 8.1, "log10_rate_at_1_bar_per_s": 3.6, "its_range_over_the_methods": [1.0, 3.6], "free_energy_of_reaction_eV": 0.82}, "900 °C": {"log10_prefactor_per_s": 13.5, "log10_rate_once_there_per_s": 10.2, "log10_rate_at_1_bar_per_s": 4.1, "its_range_over_the_methods": [2.6, 4.1], "free_energy_of_reaction_eV": 1.63}}}}, {"cell": 1, "atoms_M_and_X": [12, 76], "chosen_for": "a low top", "outcome": "The path has one saddle. The barrier counts from another minimum of the molecule's, which lies 0.31 eV under the path's start. That minimum was found close by in another search, which may not be among these runs. The products' lowest form is 0.08 eV under the path's own end.", "over_the_free_gas_and_the_bare_film_eV": {"top": {"r²SCAN+rVV10": 0.37, "r²SCAN": 0.73, "rev-vdW-DF2": 0.43, "PBE0-D3(BJ)": 0.45}, "products": {"r²SCAN+rVV10": -0.17, "r²SCAN": 0.17, "rev-vdW-DF2": 0.01, "PBE0-D3(BJ)": -0.14}}, "r²SCAN+rVV10": {"zero-point_energies_to_add_eV": {"before the top": 0.1, "top": -0.03, "products": 0.05}, "top's_imaginary_wavenumber_with_the_rest_of_the_film_held_per_cm": 886, "bare_film": {"M's_neighbours_Å": "O 1.61, O 1.63, O 1.63, O 1.63", "X's_neighbours_Å": "Si 1.63, Si 1.63", "angles_at_X_from_M_degrees": [136], "distances_Å": {"M–X": 1.63}, "Bader_charges": {"M": 3.26, "X": -1.62}, "gap_at_Γ_eV": {"r²SCAN+rVV10": 6.21, "PBE0-D3(BJ)": 8.26}}, "before the top": {"distances_Å": {"M–X": 1.68, "M–Y": 1.88, "Y–H": 0.99, "X–H": 3.15}, "Bader_charges": {"M": 3.28, "X": -1.62, "Y": -1.29, "H": 0.67}, "Y's_neighbours_Å": "H 0.99, C 1.46, Si 1.88", "gap_at_Γ_eV": {"r²SCAN+rVV10": 5.86, "PBE0-D3(BJ)": 7.92}}, "top": {"distances_Å": {"M–X": 1.93, "M–Y": 1.73, "Y–H": 1.18, "X–H": 1.25}, "Bader_charges": {"M": 3.27, "X": -1.54, "Y": -1.34, "H": 0.66}, "gap_at_Γ_eV": {"r²SCAN+rVV10": 6.02, "PBE0-D3(BJ)": 8.07}}, "products": {"distances_Å": {"M–X": 2.49, "M–Y": 1.6, "Y–H": 3.05, "X–H": 0.97}, "Bader_charges": {"M": 3.26, "X": -1.46, "Y": -1.41, "H": 0.66}, "Y's_neighbours_Å": "C 1.43, Si 1.60", "gap_at_Γ_eV": {"r²SCAN+rVV10": 5.33, "PBE0-D3(BJ)": 7.35}}, "atoms_about_M_at_the_top_Å": "Si(M) 0.00 0.00 0.00; O 1.46 0.54 -0.44; O -1.32 0.77 -0.62; O -0.07 0.63 1.56; O(Y) -0.16 -1.63 0.57; O(X) -0.01 -1.16 -1.54; H(H) -0.23 -1.92 -0.57; H -1.64 1.52 -0.09; H -2.77 -0.23 -0.60; C -0.94 -2.07 1.70; H -1.27 -1.22 2.28; Si -0.19 -1.32 -3.13; H -1.81 -2.59 1.32; H -0.32 -2.73 2.30; O 0.51 -0.09 -3.93; O -1.78 -1.48 -3.50; O 0.47 -2.73 -3.59", "rates": {"25 °C": {"log10_prefactor_per_s": 15.2, "log10_rate_at_1_bar_per_s": -2.0, "its_range_over_the_methods": [-8.1, -2.0], "free_energy_of_reaction_eV": 0.39}, "400 °C": {"log10_prefactor_per_s": 14.2, "log10_rate_at_1_bar_per_s": 1.4, "its_range_over_the_methods": [-1.3, 1.4], "free_energy_of_reaction_eV": 1.02}, "900 °C": {"log10_prefactor_per_s": 13.9, "log10_rate_at_1_bar_per_s": 2.8, "its_range_over_the_methods": [1.2, 2.8], "free_energy_of_reaction_eV": 1.8}}}}, {"cell": 1, "atoms_M_and_X": [15, 102], "chosen_for": "being typical", "outcome": "The path has one saddle. The barrier counts from another minimum of the molecule's, which lies 0.90 eV under the path's start. The products' lowest form is 0.23 eV under the path's own end. M and X are still bonded at the path's end, so any barrier to their parting isn't included.", "over_the_free_gas_and_the_bare_film_eV": {"before the top": {"r²SCAN+rVV10": -0.45, "r²SCAN": -0.12, "rev-vdW-DF2": -0.37, "PBE0-D3(BJ)": -0.4}, "top": {"r²SCAN+rVV10": 1.54, "r²SCAN": 1.94, "rev-vdW-DF2": 1.7, "PBE0-D3(BJ)": 1.68}, "products": {"r²SCAN+rVV10": 0.64, "r²SCAN": 1.06, "rev-vdW-DF2": 0.76, "PBE0-D3(BJ)": 0.81}}, "barrier_eV": {"r²SCAN+rVV10": 1.99, "r²SCAN": 2.06, "rev-vdW-DF2": 2.07, "PBE0-D3(BJ)": 2.08}, "r²SCAN+rVV10": {"zero-point_energies_to_add_eV": {"before the top": 0.04, "top": -0.03, "products": 0.1}, "top's_imaginary_wavenumber_with_the_rest_of_the_film_held_per_cm": 1214, "bare_film": {"M's_neighbours_Å": "O 1.60, O 1.61, O 1.61, O 1.64", "X's_neighbours_Å": "Si 1.64, Si 1.65", "angles_at_X_from_M_degrees": [132], "distances_Å": {"M–X": 1.64}, "Bader_charges": {"M": 3.27, "X": -1.63}, "gap_at_Γ_eV": {"r²SCAN+rVV10": 6.21, "PBE0-D3(BJ)": 8.26}}, "before the top": {"distances_Å": {"M–X": 1.62, "M–Y": 5.93, "Y–H": 0.97, "X–H": 7.33}, "Bader_charges": {"M": 3.27, "X": -1.63, "Y": -1.17, "H": 0.61}, "Y's_neighbours_Å": "H 0.97, C 1.43", "gap_at_Γ_eV": {"r²SCAN+rVV10": 4.66, "PBE0-D3(BJ)": 6.71}}, "top": {"distances_Å": {"M–X": 1.76, "M–Y": 1.78, "Y–H": 1.28, "X–H": 1.2}, "Bader_charges": {"M": 3.27, "X": -1.57, "Y": -1.34, "H": 0.67}, "gap_at_Γ_eV": {"r²SCAN+rVV10": 5.42, "PBE0-D3(BJ)": 7.45}}, "products": {"distances_Å": {"M–X": 2.79, "M–Y": 1.61, "Y–H": 2.25, "X–H": 0.98}, "Bader_charges": {"M": 3.26, "X": -1.48, "Y": -1.43, "H": 0.67}, "Y's_neighbours_Å": "C 1.42, Si 1.61", "gap_at_Γ_eV": {"r²SCAN+rVV10": 5.37, "PBE0-D3(BJ)": 7.38}}, "atoms_about_M_at_the_top_Å": "Si(M) 0.00 0.00 0.00; O -1.26 1.05 -0.09; O -0.38 -1.45 0.71; O 0.79 0.65 1.33; O(X) 1.32 0.55 -1.03; O(Y) -0.34 -0.68 -1.61; H(H) 0.68 0.02 -1.90; H -2.35 -0.62 -1.07; C -1.71 -0.98 -1.88; Si 0.38 0.40 2.85; Si -1.44 2.36 -1.00; Si 2.68 1.45 -0.86; H -1.82 -2.06 -1.94; O -0.88 2.21 -2.52; H -2.02 -0.51 -2.81; O 0.16 -3.50 -0.93; O 2.41 2.76 0.00; O 3.82 0.56 -0.15; O 1.56 -0.32 -3.62; O 3.14 1.85 -2.35; H 2.46 -0.40 -3.96; Si 0.36 -0.67 -4.64", "rates": {"25 °C": {"log10_prefactor_per_s": 11.9, "log10_rate_once_there_per_s": -21.8, "log10_rate_at_1_bar_per_s": -22.5, "its_range_over_the_methods": [-29.2, -22.5], "free_energy_of_reaction_eV": 1.31}, "400 °C": {"log10_prefactor_per_s": 10.9, "log10_rate_once_there_per_s": -4.0, "log10_rate_at_1_bar_per_s": -8.1, "its_range_over_the_methods": [-11.1, -8.1], "free_energy_of_reaction_eV": 2.03}, "900 °C": {"log10_prefactor_per_s": 10.6, "log10_rate_once_there_per_s": 2.1, "log10_rate_at_1_bar_per_s": -3.1, "its_range_over_the_methods": [-4.8, -3.1], "free_energy_of_reaction_eV": 2.94}}}, "doubts": ["Some of these results are doubtful; see the notes after them."], "notes_on_the_results": {"doubts": ["With the gas taken from the path's start, the film relaxes to a form 0.18 eV over its first, so energies over the bare film may be too high by as much, and the barrier off by as much."]}}, {"cell": 3, "atoms_M_and_X": [4, 85], "chosen_for": "low products", "outcome": "The path has one saddle. The barrier counts from another minimum of the molecule's, which lies 0.07 eV under the path's start.", "over_the_free_gas_and_the_bare_film_eV": {"before the top": {"r²SCAN+rVV10": -0.47, "r²SCAN": -0.08, "rev-vdW-DF2": -0.32, "PBE0-D3(BJ)": -0.36}, "top": {"r²SCAN+rVV10": 0.51, "r²SCAN": 0.9, "rev-vdW-DF2": 0.46, "PBE0-D3(BJ)": 0.63}, "products": {"r²SCAN+rVV10": -0.73, "r²SCAN": -0.35, "rev-vdW-DF2": -0.71, "PBE0-D3(BJ)": -0.62}}, "barrier_eV": {"r²SCAN+rVV10": 0.98, "r²SCAN": 0.98, "rev-vdW-DF2": 0.78, "PBE0-D3(BJ)": 0.98}, "r²SCAN+rVV10": {"zero-point_energies_to_add_eV": {"before the top": 0.06, "top": -0.04, "products": 0.06}, "top's_imaginary_wavenumber_with_the_rest_of_the_film_held_per_cm": 836, "bare_film": {"M's_neighbours_Å": "O 1.59, O 1.61, O 1.62, O 1.64", "X's_neighbours_Å": "Si 1.61, Si 1.62", "angles_at_X_from_M_degrees": [141], "distances_Å": {"M–X": 1.61}, "Bader_charges": {"M": 3.27, "X": -1.64}, "gap_at_Γ_eV": {"r²SCAN+rVV10": 6.12, "PBE0-D3(BJ)": 8.18}}, "before the top": {"distances_Å": {"M–X": 1.61, "M–Y": 4.23, "Y–H": 0.97, "X–H": 5.07}, "Bader_charges": {"M": 3.27, "X": -1.64, "Y": -1.16, "H": 0.61}, "Y's_neighbours_Å": "H 0.97, C 1.43", "gap_at_Γ_eV": {"r²SCAN+rVV10": 4.56, "PBE0-D3(BJ)": 6.59}}, "top": {"distances_Å": {"M–X": 2.02, "M–Y": 1.74, "Y–H": 1.17, "X–H": 1.26}, "Bader_charges": {"M": 3.26, "X": -1.52, "Y": -1.34, "H": 0.64}, "gap_at_Γ_eV": {"r²SCAN+rVV10": 5.91, "PBE0-D3(BJ)": 7.94}}, "products": {"distances_Å": {"M–X": 3.23, "M–Y": 1.62, "Y–H": 3.12, "X–H": 0.97}, "Bader_charges": {"M": 3.26, "X": -1.48, "Y": -1.4, "H": 0.67}, "Y's_neighbours_Å": "C 1.44, Si 1.62", "gap_at_Γ_eV": {"r²SCAN+rVV10": 5.53, "PBE0-D3(BJ)": 7.54}}, "atoms_about_M_at_the_top_Å": "Si(M) 0.00 0.00 0.00; O -0.15 0.17 -1.59; O 1.57 0.40 0.29; O 0.08 -1.57 0.51; O(Y) -0.57 1.44 0.80; O(X) -2.01 -0.09 0.17; H(H) -1.64 1.08 0.48; C 0.02 2.75 0.66; Si 0.80 -2.16 1.84; H 0.32 2.92 -0.38; H 0.90 2.81 1.31; Si -2.90 -0.65 1.40; O -2.21 -0.14 2.77; H -0.73 3.48 0.96; O -2.95 2.38 -0.85; O -2.90 -2.25 1.45; O -4.42 -0.09 1.28", "rates": {"25 °C": {"log10_prefactor_per_s": 13.7, "log10_rate_once_there_per_s": -2.8, "log10_rate_at_1_bar_per_s": -4.5, "its_range_over_the_methods": [-11.0, -3.7], "free_energy_of_reaction_eV": -0.14}, "400 °C": {"log10_prefactor_per_s": 12.7, "log10_rate_once_there_per_s": 5.4, "log10_rate_at_1_bar_per_s": 0.2, "its_range_over_the_methods": [-2.7, 0.5], "free_energy_of_reaction_eV": 0.51}, "900 °C": {"log10_prefactor_per_s": 12.4, "log10_rate_once_there_per_s": 8.2, "log10_rate_at_1_bar_per_s": 2.0, "its_range_over_the_methods": [0.3, 2.2], "free_energy_of_reaction_eV": 1.32}}}}, {"cell": 3, "atoms_M_and_X": [20, 59], "chosen_for": "being typical", "outcome": "The path has one saddle. The barrier counts from another minimum of the molecule's, which lies 0.61 eV under the path's start.", "over_the_free_gas_and_the_bare_film_eV": {"before the top": {"r²SCAN+rVV10": -0.53, "r²SCAN": -0.14, "rev-vdW-DF2": -0.38, "PBE0-D3(BJ)": -0.42}, "top": {"r²SCAN+rVV10": 1.48, "r²SCAN": 1.9, "rev-vdW-DF2": 1.43, "PBE0-D3(BJ)": 1.64}, "products": {"r²SCAN+rVV10": 0.61, "r²SCAN": 1.03, "rev-vdW-DF2": 0.63, "PBE0-D3(BJ)": 0.71}}, "barrier_eV": {"r²SCAN+rVV10": 2.01, "r²SCAN": 2.04, "rev-vdW-DF2": 1.81, "PBE0-D3(BJ)": 2.05}, "r²SCAN+rVV10": {"zero-point_energies_to_add_eV": {"before the top": 0.09, "top": -0.03, "products": 0.07}, "top's_imaginary_wavenumber_with_the_rest_of_the_film_held_per_cm": 589, "bare_film": {"M's_neighbours_Å": "O 1.60, O 1.61, O 1.62, O 1.62", "X's_neighbours_Å": "Si 1.60, Si 1.61", "angles_at_X_from_M_degrees": [156], "distances_Å": {"M–X": 1.61}, "Bader_charges": {"M": 3.27, "X": -1.63}, "gap_at_Γ_eV": {"r²SCAN+rVV10": 6.12, "PBE0-D3(BJ)": 8.18}}, "before the top": {"distances_Å": {"M–X": 1.61, "M–Y": 4.58, "Y–H": 0.97, "X–H": 5.19}, "Bader_charges": {"M": 3.27, "X": -1.63, "Y": -1.2, "H": 0.63}, "Y's_neighbours_Å": "H 0.97, C 1.43", "gap_at_Γ_eV": {"r²SCAN+rVV10": 5.33, "PBE0-D3(BJ)": 7.37}}, "top": {"distances_Å": {"M–X": 2.02, "M–Y": 1.77, "Y–H": 1.17, "X–H": 1.23}, "Bader_charges": {"M": 3.26, "X": -1.53, "Y": -1.33, "H": 0.64}, "gap_at_Γ_eV": {"r²SCAN+rVV10": 5.92, "PBE0-D3(BJ)": 7.94}}, "products": {"distances_Å": {"M–X": 3.23, "M–Y": 1.62, "Y–H": 1.73, "X–H": 0.98}, "Bader_charges": {"M": 3.26, "X": -1.48, "Y": -1.41, "H": 0.67}, "Y's_neighbours_Å": "C 1.44, Si 1.62", "gap_at_Γ_eV": {"r²SCAN+rVV10": 5.94, "PBE0-D3(BJ)": 7.95}}, "atoms_about_M_at_the_top_Å": "Si(M) 0.00 0.00 0.00; O 0.00 -0.98 1.29; O -0.49 1.55 0.22; O -1.37 -0.51 -0.77; O(Y) 1.07 -0.74 -1.20; H(H) 1.91 -0.31 -0.50; O(X) 1.90 0.52 0.41; C 1.31 -0.33 -2.57; Si -1.15 2.32 1.47; H 0.46 0.23 -2.94; H 2.20 0.29 -2.61; Si 2.98 1.69 0.14; H 0.75 -3.35 -0.83; H 1.45 -1.24 -3.16; O 2.31 3.14 0.17; O 1.45 -3.70 -1.40; O 3.74 1.46 -1.31; O 3.61 -2.10 -1.60; O 4.13 1.65 1.29", "rates": {"25 °C": {"log10_prefactor_per_s": 14.4, "log10_rate_once_there_per_s": -19.6, "log10_rate_at_1_bar_per_s": -21.1, "its_range_over_the_methods": [-28.3, -20.4], "free_energy_of_reaction_eV": 1.22}, "400 °C": {"log10_prefactor_per_s": 13.3, "log10_rate_once_there_per_s": -1.7, "log10_rate_at_1_bar_per_s": -7.4, "its_range_over_the_methods": [-10.5, -7.0], "free_energy_of_reaction_eV": 1.88}, "900 °C": {"log10_prefactor_per_s": 13.0, "log10_rate_once_there_per_s": 4.4, "log10_rate_at_1_bar_per_s": -2.4, "its_range_over_the_methods": [-4.3, -2.2], "free_energy_of_reaction_eV": 2.72}}}}, {"cell": 3, "atoms_M_and_X": [22, 74], "chosen_for": "being typical", "outcome": "The path has 2 saddles. The barrier counts from another minimum of the molecule's, which lies 0.44 eV under the path's start. That minimum was found close by in another search, which may not be among these runs. With the rest of the film held, the reacting atoms have no unstable vibration at the top, so their softest stands in for it, and any rate is rougher.", "over_the_free_gas_and_the_bare_film_eV": {"before the top": {"r²SCAN+rVV10": -0.61, "r²SCAN": -0.24, "rev-vdW-DF2": -0.5, "PBE0-D3(BJ)": -0.52}, "top": {"r²SCAN+rVV10": 1.5, "r²SCAN": 1.92, "rev-vdW-DF2": 1.61, "PBE0-D3(BJ)": 1.64}, "products": {"r²SCAN+rVV10": 0.56, "r²SCAN": 0.99, "rev-vdW-DF2": 0.64, "PBE0-D3(BJ)": 0.71}}, "barrier_eV": {"r²SCAN+rVV10": 2.11, "r²SCAN": 2.16, "rev-vdW-DF2": 2.11, "PBE0-D3(BJ)": 2.15}, "r²SCAN+rVV10": {"zero-point_energies_to_add_eV": {"before the top": 0.1, "top": 0.06, "products": 0.1}, "each_step's_start,_saddle_and_end_over_the_path's_start,_at_the_search's_settings,_eV": [[0.0, 1.63, 1.35], [1.37, 1.7, 0.75]], "bare_film": {"M's_neighbours_Å": "O 1.60, O 1.61, O 1.62, O 1.62", "X's_neighbours_Å": "Si 1.62, Si 1.63", "angles_at_X_from_M_degrees": [128], "distances_Å": {"M–X": 1.62}, "Bader_charges": {"M": 3.26, "X": -1.63}, "gap_at_Γ_eV": {"r²SCAN+rVV10": 6.12, "PBE0-D3(BJ)": 8.18}}, "before the top": {"distances_Å": {"M–X": 1.61, "M–Y": 3.42, "Y–H": 0.98, "X–H": 3.35}, "Bader_charges": {"M": 3.26, "X": -1.63, "Y": -1.19, "H": 0.64}, "Y's_neighbours_Å": "H 0.98, C 1.43", "gap_at_Γ_eV": {"r²SCAN+rVV10": 4.94, "PBE0-D3(BJ)": 6.97}}, "top": {"distances_Å": {"M–X": 2.07, "M–Y": 1.66, "Y–H": 2.42, "X–H": 0.97}, "Bader_charges": {"M": 3.26, "X": -1.47, "Y": -1.39, "H": 0.64}, "gap_at_Γ_eV": {"r²SCAN+rVV10": 5.16, "PBE0-D3(BJ)": 7.16}}, "products": {"distances_Å": {"M–X": 3.12, "M–Y": 1.62, "Y–H": 3.58, "X–H": 0.97}, "Bader_charges": {"M": 3.26, "X": -1.48, "Y": -1.4, "H": 0.66}, "Y's_neighbours_Å": "C 1.44, Si 1.62", "gap_at_Γ_eV": {"r²SCAN+rVV10": 5.64, "PBE0-D3(BJ)": 7.64}}, "atoms_about_M_at_the_top_Å": "Si(M) 0.00 0.00 0.00; O 0.76 -1.43 0.13; O 0.94 1.34 0.08; O -0.10 0.13 -1.65; O(Y) -0.61 0.29 1.52; O(X) -1.86 -0.84 -0.31; H(H) -2.32 -1.09 0.51; C -1.08 -0.68 2.43; H -0.38 -1.52 2.54; H -2.07 -1.08 2.17; Si -2.82 -0.21 -1.52; O -2.90 1.39 -1.31; H -1.18 -0.20 3.40; O -2.15 -0.62 -2.94; O -0.86 -3.54 0.78; H 1.07 0.63 3.63; O -4.24 -0.86 -1.24", "rates": {"25 °C": {"log10_prefactor_per_s": 12.9, "log10_rate_once_there_per_s": -22.7, "log10_rate_at_1_bar_per_s": -23.3, "its_range_over_the_methods": [-30.2, -23.3], "free_energy_of_reaction_eV": 1.22}, "400 °C": {"log10_prefactor_per_s": 12.6, "log10_rate_once_there_per_s": -3.2, "log10_rate_at_1_bar_per_s": -8.4, "its_range_over_the_methods": [-11.6, -8.4], "free_energy_of_reaction_eV": 1.93}, "900 °C": {"log10_prefactor_per_s": 12.5, "log10_rate_once_there_per_s": 3.4, "log10_rate_at_1_bar_per_s": -3.2, "its_range_over_the_methods": [-5.0, -3.2], "free_energy_of_reaction_eV": 2.83}}}, "doubts": ["Some of these results are doubtful; see the notes after them."], "notes_on_the_results": {"doubts": ["The path's stretches weren't all joined by saddles' own descents, so it may have a further hump."]}}], "run_times": ["r²SCAN+rVV10 relaxation of the film alone, in VASP, 3 runs (117 atoms): 204 to 357 s each on 16 vCPUs (AMD EPYC, Intel Xeon).", "a search for the reaction's paths with the learned potential PET-MAD and D3(BJ), 3 runs (123 atoms): 4,741 to 6,812 s each on 8 vCPUs (AMD EPYC, Intel Xeon).", "r²SCAN+rVV10 search for the saddle and its two sides, in VASP, with the learned potential PET-MAD choosing the steps, 6 runs (123 atoms): 1,538 to 3,613 s each on 16 vCPUs (AMD EPYC, Intel Xeon).", "r²SCAN+rVV10 relaxation of the products, in VASP, with the learned potential PET-MAD choosing the steps, 6 runs (123 atoms): 227 to 362 s each on 16 vCPUs (AMD EPYC, Intel Xeon).", "r²SCAN+rVV10 relaxation of the film once the gas is taken out, in VASP, with the learned potential PET-MAD choosing the steps, 6 runs (117 atoms): 371 to 557 s each on 16 vCPUs (AMD EPYC, Intel Xeon).", "a search for the molecule's other poses with the learned potential PET-MAD and D3(BJ), 6 runs (123 atoms): 90 to 130 s each on 4 vCPUs (AMD EPYC).", "single points in r²SCAN+rVV10, then rev-vdW-DF2, then r²SCAN, then PBE0-D3(BJ), in VASP, 21 runs (6 to 123 atoms): 226 to 1,864 s each on 16 vCPUs (AMD EPYC, Intel Xeon).", "r²SCAN+rVV10 vibrations of the reacting atoms, by finite differences, in VASP, 24 runs (117 to 123 atoms): 675 to 4,085 s each on 16 vCPUs (AMD EPYC, Intel Xeon).", "r²SCAN+rVV10 single points with no spin, opposed spins and as a triplet, in VASP, 12 runs (123 atoms): 596 to 2,854 s each on 16 vCPUs (AMD EPYC, Intel Xeon).", "r²SCAN+rVV10 relaxation of the intact molecule, in VASP, with the learned potential PET-MAD choosing the steps (123 atoms): 152 s on 16 vCPUs (AMD EPYC).", "r²SCAN+rVV10 relaxation and vibrations of the free gas, in VASP (6 atoms): 964 s on 16 vCPUs (AMD EPYC)."]}